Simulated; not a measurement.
{"formula": "La3Mo4O16F", "space_group": "P-1", "property": "point defect", "of": {"defect": "La vacancy", "site": ["La", "2i", 0.1085, 0.1643, 0.2389]}, "method": {"name": "r²SCAN supercell at one k-point, searched from several starting structures in PBEsol, corrected for its size, and set against HSE06's band edges", "program": "VASP 6.6.1, with our DFT code for the band edges and the permittivity, and pydefect 0.10.1 for the correction"}, "notes": ["The remaining notes are on the crystal's structure and ground state.", "In a wide-gap oxide of Ti, V, Nb, Ta, Mo or W, the gap in r²SCAN is typically 0 to 15% below the measured edge of absorption, by our tests."], "caution": "Some of these results are doubtful; see the notes after them.", "values": {"host_band_gap_eV": 5.09, "stable_charges": [2, 1, -3], "transition_levels": [{"charges": "+2/+1", "above_valence_band_eV": 1.16, "below_conduction_band_eV": 3.93}, {"charges": "+1/-3", "above_valence_band_eV": 2.02, "below_conduction_band_eV": 3.07}], "formation_energy_with_fermi_level_at_valence_band_top_eV": {"+2": 1.82, "+1": 2.98, "0": 5.19, "-1": 7.19, "-3": 11.08}, "formation_energy_with_fermi_level_in_mid_gap_eV": 3.45, "growth_for_these_energies": {"favours_the_defect": "most", "chemical_potentials_from_elements_at_0_K_eV": {"La": -9.2}, "in_equilibrium_with": ["the phases into which the crystal would decompose, in its place", "O₂ gas at 1000 K and 1 bar", "solid La₂Mo₃O₁₂ from the Materials Project", "solid MoO₃ from the Materials Project"]}, "opposite_growth": {"chemical_potentials_from_elements_at_0_K_eV": {"La": -6.77}, "in_equilibrium_with": ["the phases into which the crystal would decompose, in its place", "solid La₂Mo₃O₁₂ from the Materials Project", "solid MoO₂ from the Materials Project", "solid La₆Mo₈O₃₃"], "adds_to_formation_energy_eV": 2.43}, "unpaired_electrons": {"+2": 1, "+1": 2, "-3": 0}, "capture_of_a_carrier": {"charge_before": 1, "captures": "electron", "zero_phonon_line_eV": 2.89, "relaxation_energy_eV": 1.99, "mean_phonon_energy_meV": null, "huang_rhys_factor": null, "classical_barrier_to_nonradiative_capture_eV": null, "emission_peak_if_radiative_eV": 0.9, "emission_width_at_300_K_eV": 0.85}}, "structure": {"cell": {"a": 7.255, "b": 7.461, "c": 14.74, "alpha": 102.36, "beta": 101.33, "gamma": 100.24}, "sites": [["La", "2i", 0.1085, 0.1643, 0.2389], ["La", "2i", 0.2162, 0.7206, 0.3774], ["La", "2i", 0.2797, 0.6555, 0.1052], ["Mo", "2i", 0.1603, 0.4255, 0.8309], ["Mo", "2i", 0.2286, 0.2598, 0.4883], ["Mo", "2i", 0.3089, 0.0918, 0.015], ["Mo", "2i", 0.4003, 0.9246, 0.6715], ["O", "2i", 0.0291, 0.7859, 0.2139], ["O", "2i", 0.0697, 0.2275, 0.5616], ["O", "2i", 0.0915, 0.5448, 0.9321], ["O", "2i", 0.1249, 0.543, 0.7412], ["O", "2i", 0.1429, 0.9613, 0.9081], ["O", "2i", 0.164, 0.4168, 0.4186], ["O", "2i", 0.191, 0.9176, 0.7151], ["O", "2i", 0.2086, 0.0572, 0.3921], ["O", "2i", 0.24, 0.3051, 0.0436], ["O", "2i", 0.2631, 0.9957, 0.1141], ["O", "2i", 0.3346, 0.8928, 0.5466], ["O", "2i", 0.3951, 0.388, 0.8611], ["O", "2i", 0.4349, 0.8498, 0.2765], ["O", "2i", 0.4505, 0.8272, 0.0001], ["O", "2i", 0.4635, 0.3375, 0.5595], ["O", "2i", 0.4752, 0.2444, 0.3], ["F", "2i", 0.2317, 0.4854, 0.2309]], "relaxed_in": "r²SCAN", "starting_structure": "a calculated one from the Materials Project"}, "ground_state": {"method": "r²SCAN", "program": "our DFT code", "energy_above_hull_meV_per_atom": 8, "magnetic_order": "none"}, "notes_on_the_results": {"notes": ["Charges from +3 to −3 were calculated, in a supercell of 96 atoms whose images lie 9.4 Å apart. There, at one mean-value k-point, away from Γ, VASP relaxed 77 defect structures with PBEsol, and then, with r²SCAN, the best at each charge that the defect held. A relaxation stops, often at its first step in the second functional, once it is predicted to gain under 4 meV more in the first or 8 meV in the second, and that gain is counted. One that runs out of steps may have up to 50 meV left. The size correction (after Kumagai and Oba) uses a static permittivity of 11.8 to 14.1 by axis. Of three sites it is on the one that is lowest at a charge of −3, by 0.02 and 0.35 eV in PBEsol. Its other charges were started only there, and on another site its levels may differ.", "Aligned by the mean electrostatic potential, HSE06's valence-band top lies 0.69 eV below r²SCAN's, and its conduction-band bottom 0.40 eV above r²SCAN's, whose gap is 4.00 eV with the supercell's settings. Unless it is said below, a deep level stays put while those edges move, so its depth changes by that edge's shift.", "The level (+1/−3) takes more than one electron at once (negative U), and there the charge 0 lies 0.18 eV higher, −1 lies 0.15 eV higher and −2 lies 0.17 eV higher with its hole self-trapped (and its self-interaction taken out).", "At a charge of −3, its 7 nearest O (at first 2.42 to 2.81 Å away) move by 0.1 to 0.6 Å outwards, and its nearest F (at first 2.44 Å away) moves about 0.15 Å outwards. At a charge of +1, with two unpaired electrons and 96% of the atoms' spin on two O, one O atom nearby moves 2.4 Å, into the empty site, and then has 1 O at 1.21 Å, while 5 other O atoms move 1.3 to 2.4 Å. At a charge of +2, with one unpaired electron and 77% of the atoms' spin on two O, one O atom nearby moves 3.2 Å, into the empty site, and then has 1 O at 1.19 Å, while 3 other O atoms move 2.5 Å towards the site.", "At a charge of −1 it or the atoms near it can rearrange, but the best such structure that was found misses being stable by 0.15 eV where it comes nearest: one O atom nearby moves 2.2 Å, and then has 1 Mo at 1.70 Å, while 2 other O atoms move 1.1 to 1.6 Å, and two O have formed a bond of 1.44 Å.", "These energies put the crystal 8 meV per atom above its competing phases of other formulas, which is within the functional's error, so it is taken as level with them, which narrows the chemical potentials' range or fixes them.", "At a charge of +1 the defect can capture an electron from the conduction-band bottom, which frees 2.89 eV. The atoms then rearrange, by 23.9 amu^½ Å in mass-weighted distance, and give 1.99 eV to phonons, so the emission peaks at 0.90 eV. Of that relaxation, 0.28 eV is the correction for the cell's size, mostly for the ions' polarisation beyond it. The motion and its forces are only those within the cell. An atom moves by 1.5 Å or more, so that distance is too long if a like site lies nearer. By the forces that set off that motion, the phonons' mean energy is 48 meV, and so the Huang–Rhys factor is 42. That makes the band 0.73 eV wide at half its height in the cold, and 0.85 eV at 300 K. The two states' parabolas cross 0.10 eV up, which is the classical barrier to capture without light. Any error in HSE06's gap passes into these energies. This capture is at the level (+1/0), 2.20 eV above the valence-band top and 2.89 eV below the conduction-band bottom. That isn't among the levels above, since the state at a charge of 0 misses being stable by 0.18 eV where it comes nearest. In that state, with one unpaired electron and 64% of the atoms' spin on one O, one O atom nearby moves 2.1 Å towards the site, and then has 1 O at 1.34 Å, while 2 other O atoms move 1.4 to 2.1 Å towards the site. One pair of parabolas doesn't describe so long a move, so the phonons' energy, the Huang–Rhys factor and the barrier can't be trusted. The electron is taken from its band's edge, though by this method it first traps itself in this crystal, by 1.06 eV, which would lower the zero-phonon line by as much. In our tests in GaN, this method's emission peaks were 0.15 to 0.9 eV too low.", "At a charge of +3 and +1 at least one starting structure didn't settle, or rearranged the whole cell, and is left out. At a charge of −1 or above, the vacancy's holes can bond the anions around it in many ways. So further starting structures brought those anions together, or moved one towards the empty site. The most promising new structures, if any, were also relaxed in r²SCAN, and count where it finds them clearly lower. A still lower one isn't ruled out.", "With the Fermi level at the valence-band top, the formation energy is 9.22 eV at a charge of −2. By these runs that charge is never stable.", "F₂ and O₂ are taken as no richer than at 1000 K and 1 bar, and all else is at 0 K. With the Fermi level less than 1.40 eV below the conduction-band bottom its energy is below zero, so it would form until it had pushed the Fermi level back.", "The size correction reaches 1.9 eV, so the energy at a charge of −3 is less sure. By this method, the last hole at a charge of +2 is bound hardly more deeply, if at all, than one that traps itself in the perfect crystal, which gains 1.06 eV with its self-interaction avoided. So it may belong or pass to the host, and that charge may not be stable. Each charge's spin was chosen at a k-point that splits degenerate levels, and in PBEsol unless another came close there, so a higher one may be the true one. Only the nearest neighbours are listed, so longer bonds may be left out. In such a compound of Mo, HSE06's gap may be too wide as well as too narrow, and the levels' depths err with it. The edges' error also passes into the formation energies of charged states, and of those with a shallow or localised carrier."], "on_the_method": {"known_error": "This sort of defect wasn't checked systematically, but donors' levels deeper than 0.1 eV were 0.4 eV from measured ones on average, and anion vacancies' 0.6 eV; formation energies were 0.5 eV off for Schottky and Frenkel pairs, nearly all in halides, and a like calculation of neutral oxygen vacancies was 0.8 eV off."}}, "run_times": {"this_property": ["Our DFT code, r²SCAN single point (48 atoms, 18 k-points): 17 s on 16 vCPUs (AMD EPYC).", "Our DFT code, HSE06 single point with band energies (48 atoms, 8 k-points, bands at 5 k-points): 8.1 min on 32 vCPUs (AMD EPYC).", "Our DFT code, r²SCAN single point with band energies (48 atoms, 32 k-points, bands at 4 k-points): 11 s on 16 vCPUs (AMD EPYC).", "Our DFT code, r²SCAN DFPT Γ-point phonons, permittivity and Born charges with their ground state (48 atoms, 18 k-points, further k-points of its own for the field's response): 5.0 min on 16 vCPUs (AMD EPYC).", "pydefect, finite-size charge corrections, 98 runs: 2 to 11 s each on 4 vCPUs, summing to 4.6 min.", "Its runs, timed or not, include those on the perfect crystal, and any on an element, but not those behind its hull of competing phases."]}}